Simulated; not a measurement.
{"formula": "HfNi12Al3", "space_group": "P4/mmm", "property": "Bader charges", "method": {"name": "r²SCAN, with Bader's analysis of the density", "program": "our DFT code", "known_error": "In our tests on over 100 crystals, our DFT code's and VASP's mean charges of an element differed by 0.01 e in the median, and by about 0.3 e at most, in perchlorates, where our DFT code's match a calculation with all the electrons."}, "notes": ["Sites are numbered by element in the order of the structure's list, and are given only where an element's atoms differ by 0.05 e or more.", "A Bader charge is not an oxidation state: in a salt it's usually smaller, and in an alloy it also counts how the atoms share the space.", "Our own script averages the atoms' charges, and gives any maximum of the density on a bond between two like atoms of a non-metal or metalloid to those atoms.", "Electrons between the atoms, as in an electride, count as an atom's unless the density has a maximum there.", "The values leave out spin–orbit coupling.", "The remaining notes are on the crystal's structure and ground state.", "r²SCAN can give a metal moments that are too large, or that the real one lacks, and can choose the wrong order."], "caution": "The crystal's structure or ground state is in some doubt; see the notes after the results.", "values": {"mean_charges_e": {"Hf": 1.58, "Ni": -0.64, "Al": 2.02}, "charges_of_unlike_sites_e": {"Ni1": -0.57, "Ni2": -0.58, "Ni3": -0.59, "Ni4": -0.61, "Ni5": -0.72}, "mean_basin_volumes_Å3": {"Hf": 11.7, "Ni": 12.9, "Al": 5.1}}, "structure": {"cell": {"a": 3.589, "c": 14.118}, "sites": [["Hf", "1a", 0, 0, 0], ["Ni", "1c", 0.5, 0.5, 0], ["Ni", "1d", 0.5, 0.5, 0.5], ["Ni", "2h", 0.5, 0.5, 0.2559], ["Ni", "4i", 0, 0.5, 0.1347], ["Ni", "4i", 0, 0.5, 0.3776], ["Al", "1b", 0, 0, 0.5], ["Al", "2g", 0, 0, 0.2565]], "relaxed_in": "r²SCAN", "starting_structure": "a calculated one from the Materials Project"}, "ground_state": {"method": "r²SCAN", "program": "our DFT code", "energy_above_hull_meV_per_atom": 7, "magnetic_order": "ferromagnetic", "kind_of_order_is_decided_in_this_method": false}, "notes_on_the_results": {"notes": ["The remaining notes are on the crystal's structure and ground state.", "The magnetic order is undecided, since the lowest states are too close to rank with confidence."]}, "run_times": {"this_property": ["Our DFT code, r²SCAN single point with Bader charges (16 atoms, 1,352 k-points, spin-polarised): 81 s on 16 vCPUs (AMD EPYC)."]}}